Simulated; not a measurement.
{"formula": "Sr2PbSnSe4", "space_group": "P2/m", "property": "Bader charges", "method": {"name": "r²SCAN+rVV10, with Bader's analysis of the density", "program": "our DFT code", "known_error": "In our tests on over 100 crystals, our DFT code's and VASP's mean charges of an element differed by 0.01 e in the median, and by about 0.3 e at most, in perchlorates, where our DFT code's match a calculation with all the electrons."}, "notes": ["A Bader charge is not an oxidation state: in a salt it's usually smaller, and in an alloy it also counts how the atoms share the space.", "Our own script averages the atoms' charges, and gives any maximum of the density on a bond between two like atoms of a non-metal or metalloid to those atoms.", "The values leave out spin–orbit coupling.", "The remaining notes are on the crystal's structure and ground state.", "Without spin–orbit coupling, the gap in r²SCAN+rVV10 of a compound of Pb, Bi or Po can be far wider than the real one, as it is in PbTe and Bi₂Te₃.", "With spin–orbit coupling a gap in r²SCAN+rVV10 is usually too narrow, so it needn't be nearer the real one than the gap without."], "structure": {"cell": {"a": 7.553, "b": 4.362, "c": 7.586, "beta": 109.39}, "sites": [["Sr", "1a", 0, 0, 0], ["Sr", "1e", 0.5, 0.5, 0], ["Pb", "1f", 0, 0.5, 0.5], ["Sn", "1g", 0.5, 0, 0.5], ["Se", "2m", 0.2522, 0, 0.7483], ["Se", "2n", 0.2539, 0.5, 0.2535]], "relaxed_in": "r²SCAN+rVV10", "starting_structure": "a calculated one from the Alexandria database"}, "values": {"mean_charges_e": {"Sr": 1.49, "Pb": 0.98, "Sn": 0.97, "Se": -1.23}, "mean_basin_volumes_Å3": {"Sr": 19.4, "Pb": 25.7, "Sn": 24.7, "Se": 36.6}}, "ground_state": {"method": "r²SCAN+rVV10", "program": "our DFT code", "energy_above_hull_meV_per_atom": 50, "magnetic_order": "none"}, "run_times": {"this_property": ["Our DFT code, r²SCAN+rVV10 single point with Bader charges (8 atoms, 168 k-points): 37 s on 4 vCPUs (Intel Xeon)."]}}